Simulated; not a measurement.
{"formula": "La3Cu3Sb4", "space_group": "I-43d", "property": "point defect", "of": {"defect": "interstitial La"}, "method": {"name": "r²SCAN supercell at one k-point, searched from several starting structures in PBEsol, corrected for its size, and set against HSE06's band edges", "program": "VASP 6.6.1, with our DFT code for the band edges and the permittivity, and pydefect 0.10.1 for the correction"}, "notes": ["Charges from +4 to −1 were calculated, in a supercell of 60 atoms whose images lie 9.9 Å apart. There, at one mean-value k-point, away from Γ, VASP relaxed 16 defect structures with PBEsol, and then, with r²SCAN, the best at each charge that the defect held. A relaxation stops, often at its first step in the second functional, once it is predicted to gain under 4 meV more in the first or 8 meV in the second, and that gain is counted. One that runs out of steps may have up to 50 meV left. The size correction (after Kumagai and Oba) uses a static permittivity of 25, from our DFT code's perturbation theory with r²SCAN. That functional gives this crystal a direct gap of only 0.43 eV, so the permittivity is a rough one, from a coarse k-mesh that avoids the points of high symmetry."], "caution": "Some of these results are doubtful; see the notes after them.", "values": {"host_band_gap_eV": 0.54, "stable_charges": [4, 3, 2, 1], "further_charges_may_be_stable": true, "transition_levels": [{"charges": "+4/+3", "above_valence_band_eV": 0.3, "below_conduction_band_eV": 0.24}, {"charges": "+3/+2", "above_valence_band_eV": 0.46, "below_conduction_band_eV": 0.08}, {"charges": "+2/+1", "above_valence_band_eV": null, "below_conduction_band_eV": null}], "formation_energy_with_fermi_level_at_valence_band_top_eV": {"+4": 5.1, "+3": 5.4, "+2": 5.86, "+1": null}, "formation_energy_with_fermi_level_in_mid_gap_eV": 6.17, "growth_for_these_energies": {"favours_the_defect": "most", "chemical_potentials_from_elements_at_0_K_eV": {"La": -2.75}, "in_equilibrium_with": ["elemental Cu", "solid LaSb from the Materials Project"]}, "opposite_growth": {"chemical_potentials_from_elements_at_0_K_eV": {"La": -2.85}, "in_equilibrium_with": ["elemental Cu", "solid LaCuSb₂ from the Materials Project"], "adds_to_formation_energy_eV": 0.1}, "unpaired_electrons": {"+4": 1, "+3": null, "+2": null}}, "structure": {"cell": {"a": 9.888}, "sites": [["La", "12a", 0.375, 0, 0.25], ["Cu", "12b", 0.875, 0, 0.25], ["Sb", "16c", 0.0779, 0.0779, 0.0779]], "relaxed_in": "r²SCAN", "starting_structure": "a calculated one from the Materials Project"}, "ground_state": {"method": "r²SCAN", "program": "our DFT code", "energy_above_hull_meV_per_atom": 0, "magnetic_order": "none"}, "notes_on_the_results": {"notes": ["Aligned by the mean electrostatic potential, HSE06's valence-band top lies 0.15 eV below r²SCAN's, and its conduction-band bottom 0.02 eV below r²SCAN's, whose gap is 0.41 eV with the supercell's settings. These values leave out spin–orbit coupling, which narrows the ground state's gap by 0.10 eV. Unless it is said below, a deep level stays put while those edges move, so its depth changes by that edge's shift.", "The level (+2/+1) isn't given: a further electron may well be held like the one before it, but this method can't show how deeply. It isn't known whether the defect can turn negative. At a charge of +4, +3 and +2 the electron has a wide orbital made of the band's own states, so that electron's energy is counted from the conduction-band bottom, and moves with it from r²SCAN to HSE06.", "At a charge of +3, with two unpaired electrons, it has 5 Sb at 2.91 to 3.45 Å, 3 La at 3.23 to 3.30 Å and 5 Cu at 3.23 to 3.42 Å, and one Sb atom has moved 1.7 Å away from it. At a charge of +2, with one unpaired electron and 42% of the atoms' spin on two La, it has 5 Sb at 2.90 to 3.40 Å, 3 La at 3.22 to 3.30 Å and 5 Cu at 3.22 to 3.44 Å, and one Sb atom has moved 1.7 Å away from it. At a charge of +4, with one unpaired electron, it has 5 Sb at 2.91 to 3.37 Å, 6 Cu at 3.23 to 3.52 Å and 3 La at 3.24 to 3.30 Å, and one Sb atom has moved 1.7 Å away from it.", "From its element at 0 K, whatever else that would form, it costs 2.75 eV less.", "The following capture's numbers are only for information, and aren't settled, since a carrier has a wide orbital, which so small a cell confines. At a charge of +3 the defect can capture a hole from the valence-band top, which frees 0.30 eV. The atoms then move, by 1.6 amu^½ Å in mass-weighted distance, and give 0.04 eV to phonons, so the emission peaks at 0.25 eV. They relax too little within the cell for the phonons' energy to be told from noise, but by a classical estimate the band is 0.11 eV wide at half its height at 300 K. As it came, that energy is 13 meV, for a Huang–Rhys factor of 3.4, which is only for information. The two states' parabolas cross 0.36 eV up, which is the classical barrier to capture without light. Any error in HSE06's gap passes into these energies.", "Where La has a partly filled d or f shell, its levels are less sure, since r²SCAN misplaces such a shell. The spin isn't settled, since with no unpaired electrons the charge of +3 lies only about 0.01 eV higher than with two; and with three unpaired electrons the charge of +2 lies only about 0.05 eV higher than with one. Much of the conduction-band bottom lies on La, whose 4f levels r²SCAN misplaces, so the defect's levels are less sure than usual. That near the valence-band top, and at so high a charge, (+4/+3) may not lie in the gap at all, given the error of the correction for the cell's size. Not every starting structure settled in the search for a distortion that traps an electron at a charge of +1, so a lower state at a charge of 0 may have been missed.", "These further numbers aren't settled. By r²SCAN's own states, at +4, +3, +2, +1, 0 and −1, (+2/+1) lies 0.09 eV inside the conduction band, and (+1/0) lies 0.22 eV inside the conduction band. A carrier in a wide orbital is counted from its band edge there, and moves with it from r²SCAN to HSE06. The energy of so spread an electron depends on the cell. At its one k-point, the perfect crystal's lowest empty level lies 0.45 eV above the conduction-band bottom.", "Whether a charge more negative than +1 is stable isn't known, since that turns on an energy that this method can't give.", "These numbers aren't settled, and are only for information. With the Fermi level at the valence-band top, the formation energy came out at 6.37 eV or less at a charge of +1, 6.90 eV or less at 0 and 8.11 eV at −1. A bound isn't a run's energy, but that of the next charge with a weakly bound carrier added.", "The size correction reaches 1.9 eV, so the energy at a charge of +4 is less sure. The charge +3 is stable by only 0.08 eV, which is within this method's error, so it may not be stable at all. Each charge's spin was chosen at a k-point that splits degenerate levels, and in PBEsol unless another came close there, so a higher one may be the true one. Only its likeliest places were calculated, so a lower one may have been missed. Only the nearest neighbours are listed, so longer bonds may be left out.", "The remaining notes are on the crystal's structure and ground state.", "The ground state's band edges weren't searched for again with spin–orbit coupling, so its gap with that may be too wide.", "In r²SCAN, a gap as narrow as this crystal's is often half the real one, or less."], "on_the_method": {"known_error": "This sort of defect wasn't checked systematically, but donors' levels deeper than 0.1 eV were 0.4 eV from measured ones on average, and anion vacancies' 0.6 eV; formation energies were 0.5 eV off for Schottky and Frenkel pairs, nearly all in halides, and a like calculation of neutral oxygen vacancies was 0.8 eV off."}}, "run_times": {"this_property": ["Our DFT code, r²SCAN single point (20 atoms, 3×3×3 k-mesh): 12 s on 4 vCPUs (Intel Xeon 6975P-C).", "Our DFT code, HSE06 single point with band energies (20 atoms, 32 k-points, bands at 1 k-point): 5.2 min on 16 vCPUs (Intel Xeon).", "Our DFT code, r²SCAN single point with band energies (20 atoms, 4×4×4 k-mesh, bands at 4 k-points): 39 s on 4 vCPUs (Intel Xeon).", "Our DFT code, r²SCAN DFPT permittivity and Born charges with their ground state (20 atoms, 3×3×3 k-mesh): 15 min on 16 vCPUs (Intel Xeon).", "Our DFT code, r²SCAN DFPT Γ-point phonons with their ground state (20 atoms, 3×3×3 k-mesh): 24 min on 16 vCPUs (AMD EPYC).", "pydefect, finite-size charge corrections, 25 runs: 2 to 3 s each on 4 vCPUs, summing to 66 s.", "Its runs, timed or not, include those on the perfect crystal, and any on an element, but not those behind its hull of competing phases."]}}